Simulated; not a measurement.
{"formula": "SnTe", "space_group": "P6_3/mmc", "property": "orbital make-up of the electronic states", "method": {"name": "r²SCAN+rVV10, with Löwdin's projections of the states", "program": "our DFT code", "known_error": "In our tests on 61 crystals, our DFT code and VASP agreed within 0.05 eV on a centre and 1 point on a share nine times in ten, but another choice of orbitals often changes a share by 10 to 60% of itself, and typically moves a centre by 0.1 eV, or by 0.3 for an early metal's d and 0.7 for a metal's p."}, "notes": ["Our DFT code projects the states on free atoms' orbitals, made orthogonal by Löwdin's method, and our own script averages over energy, so counts and shares are approximate.", "A shell's centre is the mean energy of the middle 80% of its filled states, over all its element's atoms, and its marks are the means around their 10% and 90% points. Its count includes its share of the bonds, so a formally empty shell has one too.", "Energies are from the Fermi level, and states are counted down to −17 eV. A shell may have gaps between its marks, so its centre is a mean and needn't be a level. Weight in a distant band can pull a mark far out, and the centre too.", "Densities of states are of both spins, and are converged to about 5%, except beside narrow peaks and in dips. Those at the Fermi level are averaged over about 0.1 eV, so beside a steep edge they take in its tail.", "The rest of the states lies in shells that aren't named, such as most elements' outer s, or in no orbital, as between the atoms.", "These states are calculated without spin–orbit coupling, which would split Sn 5p and Te 5p."], "values": {"filled_shells": {"Sn 5s": {"electrons_per_atom": 1.9, "centre_eV": -6.69, "lower_mark_eV": -9.6, "upper_mark_eV": -1.5}, "Sn 5p": {"electrons_per_atom": 1.9, "centre_eV": null, "lower_mark_eV": null, "upper_mark_eV": -1.7}, "Te 5s": {"electrons_per_atom": 1.8, "centre_eV": -11.77, "lower_mark_eV": -12.6, "upper_mark_eV": -7.9}, "Te 5p": {"electrons_per_atom": 4.3, "centre_eV": -3.26, "lower_mark_eV": -6.7, "upper_mark_eV": -1.3}}, "states_at_the_fermi_level_per_eV_per_atom": 0.15, "mean_states_per_eV_per_atom_in_ranges_from_the_fermi_level": {"−1.5 to 0 eV": 0.31, "−0.3 to 0 eV": 0.1, "0 to 0.3 eV": 0.23, "0 to 1.5 eV": 0.52}, "shares_at_the_fermi_level_percent": {"Sn 5p": 59, "Te 5p": 20, "Sn 5s": 9, "Te 5s": 8, "the rest": 4}, "states_at_the_fermi_level_per_eV_per_atom_of_its_element": {"Sn 5s": 0.028, "Sn 5p": 0.18, "Te 5s": 0.025, "Te 5p": 0.061}}, "structure": {"cell": {"a": 4.345, "c": 7.881}, "sites": [["Sn", "2a", 0, 0, 0], ["Te", "2c", "1/3", "2/3", 0.25]], "relaxed_in": "r²SCAN+rVV10", "starting_structure": "a calculated one from the Alexandria database"}, "ground_state": {"method": "r²SCAN+rVV10", "program": "our DFT code", "energy_above_hull_meV_per_atom": 68, "magnetic_order": "none"}, "notes_on_the_results": {"notes": ["Part of Sn 5p lies far down, among the s bands, which pull its lower mark down to −11.2 eV, and can pull its centre too, which comes out at −4.32 eV, so neither is given as a value.", "Within 1.5 eV of the Fermi level the density of states, per eV and atom and averaged over about 0.1 eV, is highest (0.88) at the upper end of that range. Within 1.5 eV of the Fermi level it is lowest (0.097) at −0.25 eV.", "The remaining notes are on the crystal's structure and ground state.", "The crystal lies 68 meV per atom above another structure of this formula, a measured one (COD 4031692) in space group Fm-3m."]}, "run_times": {"this_property": ["Our DFT code, r²SCAN+rVV10 single point with density of states (4 atoms, 500 k-points, 2,916-point k-mesh for the density of states): 45 s on 4 vCPUs (Intel Xeon)."]}}